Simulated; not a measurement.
{"film": "amorphous In–Ga oxide (In:Ga = 2:1)", "defect": "one added H", "method": "Plane-wave PAW DFT in VASP 6.6.1, with the potentials In_d, Ga_d_GW, Zn, O and H, at 450 eV, in a periodic amorphous cell of about 72 metal atoms, made self-consistent at the one k-point (¼, ¼, ¼). Each run begins with a rough one in PBEsol, which in a charged cell gives a BRMIX warning, as it starts from neutral atoms. Every run is a single point at a structure that r²SCAN relaxed in our DFT code, in a cell that a learned potential had quenched. A defect's structure is a minimum from a search about one site. It needn't be the lowest there, nor its charge the stable one. The cell has one defect for about 100 O, and a uniform background cancels any charge. Its O are matched to the perfect film's by the least movement, which also names any vacant site, and a distance from the defect is from the nearest of that site and its H. r²SCAN and LAK are meta-GGAs, and HSE06 is a screened hybrid. A shift is a core electron's binding energy, as XPS sees it, less its element's mean in the perfect cell. An initial-state shift has no hole, and is that of the depth of r²SCAN's 1s level, for the metals too. A shift with the hole comes from the cost in total energy of taking an electron from one atom's O 1s, In 3d, Ga 2p or Zn 2p shell and out of the cell, while the valence electrons relax, without spin, and the atoms and the other core electrons are held. That cost less the 1s level's depth is set against its mean over eight O, or two atoms of that metal, drawn at random from the perfect cell, and the difference is added to the initial-state shift. A defect's cell is aligned with the perfect one on the levels of the half of the atoms that lie furthest from the defect. The atoms described are any hydroxyl's O, the nearest metal to any H on metal and, where electrons are trapped, the nearby metal or pair of metals whose spheres gain most s electrons in r²SCAN. Beside an H, those must also match the metals that hold the electrons in our DFT code. If that leaves no O or no metal, the most changed one is added, which is that within 4 Å whose 1s level the defect moves most, up or down. In, Ga and Zn count as bonded to O within 2.65, 2.35 and 2.5 Å, and to H within 2.45, 2.2 and 2.25, and H to O within 1.3.", "film's_making": "The film is modelled by 8 cubic, periodic and stoichiometric cells of 180 atoms, with no surface and no hydrogen of their own. A learned potential cooled each from a melt, at 10 K/ps from 1,900 to 700 K, at no pressure. r²SCAN relaxed the cells to zero pressure, though a cube keeps a shear stress of about 1 GPa, and aged them: it put a vacancy (neutral, and +2) or a proton at each O, or a hydride beside each metal atom, relaxed, undid that and relaxed again, and kept any form that was over 0.04 eV lower with no O–O or metal–metal bond. A wider search can still find lower ones. A sputtered or ALD film isn't made so, and its structure may differ.", "known_errors": "An initial-state shift can have the wrong sign beside a defect: in our first 450 or so defects, r²SCAN's hole added 0.4 to 1.0 eV at a hydroxyl, and took 0.3 to 1.0 eV from a metal with trapped electrons, 0.2 ± 0.1 from a hydride's metal and 0.1 ± 0.2 from an O beside a vacancy. Beside a charged defect that was alone, with no free carriers, the shifts would be roughly 0.2 eV higher for each positive charge and lower for each negative one, which can be 100% of them, and that isn't added. The few drawn atoms leave the zero of the shifts with a hole unsure by about 0.04 eV, or 8% of a shift of 0.5 eV. In five defects' cells, a cutoff of 600 eV or four k-points moved r²SCAN's shifts by at most 0.01 eV, or 2% of their mean size. Between gases, such shifts were within about 5% of those of PySCF with all electrons, though each metal had only two or three gases. No larger cell was tried, and no second code has repeated a film.", "lab_check": "Against hydroxyls' measured O 1s shifts in eight crystalline hydroxides and oxyhydroxides, r²SCAN's were 14% (0.16 eV) off on average, mostly too small, which passes our bar of 25%. LAK's and HSE06's were 12% off. In amorphous InGaZnO₄, ZnGa₂O₄ and ZnAl₂O₄, seven separations of O 1s from a metal's line, less the same in that metal's own oxide, were 92% (0.23 eV) off in r²SCAN, which misses that bar, though the sources themselves scatter by 0.1 to 0.3 eV. The shifts of metal–metal bonds in GaSe and InSe had the right sign and were 33% too small, but are too few for a test. No shift at a vacancy or a hydride was checked.", "series": "XPS shifts: added H atoms in amorphous In–Ga oxide (In:Ga = 2:1)", "cell": {"name": "cell 8, site 176", "atoms_with_no_defect": "In48 Ga24 O108", "side_Å": 13.11, "film's_density_g/cm³": 6.44}, "charge": "+1", "hydrogen_is": "a hydroxyl", "atoms_within_4_Å_of_the_defect_or_described_below,_by_their_numbers_in_this_cell,_xyz_in_Å": "H 180: 0.00 0.00 0.00; O 108: 0.79 -0.16 0.55; O 134: -1.83 0.21 -0.45; In 23: -0.18 -1.21 2.21; O 93: -0.70 -2.44 0.25; O 159: 0.69 2.10 -1.31; In 26: 1.94 1.88 0.38; In 19: -1.38 2.17 -0.96; In 39: 1.47 -2.38 -0.35; In 1: -1.93 -1.71 -1.28; O 137: 1.19 -1.41 -2.24; Ga 50: -2.83 0.53 1.11; O 176: -1.97 2.17 1.30; In 9: 1.87 0.64 -2.59; O 125: -2.26 -0.75 2.29; O 160: 3.29 0.80 -0.97; O 73: 0.19 0.62 3.47; O 145: 1.98 -1.46 2.70; O 76: -1.84 -0.88 -3.20; O 158: 0.68 3.47 1.45; In 15: -0.73 2.46 2.98; O 150: 3.49 -1.81 0.31; O 98: 3.22 1.28 1.93", "atoms": [{"line": "O 1s of atom 108", "is": "a hydroxyl's O", "neighbours_(and_how_many_O_each_metal_has)": "In at 2.19 Å (6 O), In at 2.34 Å (6 O), In at 2.49 Å (6 O); H at 0.979 Å", "from_the_defect_Å": 0.98, "in_the_perfect_film": "In at 2.09 Å (6 O), In at 2.17 Å (6 O), In at 2.22 Å (6 O)", "moved_from_there_Å": 0.1, "initial-state_shift_in_r²SCAN_eV": 0.77, "of_which_the_change_from_the_perfect_film_eV": 1.47, "shift_with_the_hole_eV": {"r²SCAN": 1.2, "LAK": 1.36, "HSE06": 1.2}}, {"line": "In 3d of atom 23", "is": "the most changed metal within 4 Å", "neighbours": "O at 2.13, 2.16, 2.19, 2.22, 2.25 and 2.37 Å; nearest metal In at 3.26 Å", "from_the_defect_Å": 2.53, "in_the_perfect_film": "O at 2.09, 2.15, 2.22, 2.25, 2.28 and 2.42 Å; nearest metal In at 3.13 Å", "moved_from_there_Å": 0.12, "initial-state_shift_in_r²SCAN_eV": 0.5, "of_which_the_change_from_the_perfect_film_eV": 0.29, "shift_with_the_hole_eV": {"r²SCAN": 0.51, "LAK": 0.53, "HSE06": 0.5}}], "other_atoms_within_4_Å": {"columns": "the atom (and its neighbours), its distance from the defect in Å, its initial-state shift in r²SCAN, and the change in that from the perfect film, in eV", "rows": ["O 134 (In2Ga) 1.89 0.15 0.36", "O 93 (In4) 2.56 0.48 0.27", "O 159 (In4) 2.57 0.16 0.03", "In 26 (6 O) 2.73 0.23 0.19", "In 19 (5 O) 2.74 0.50 0.15", "In 39 (6 O) 2.82 0.36 0.29", "In 1 (5 O) 2.88 0.01 0.14", "O 137 (In4) 2.90 -0.01 0.13", "Ga 50 (4 O) 3.09 -0.09 0.10", "O 176 (In2Ga) 3.20 0.06 0.06", "In 9 (6 O) 3.26 0.01 0.05", "O 125 (InGa2) 3.30 0.46 0.10", "O 160 (In4) 3.52 -0.20 0.09", "O 73 (In4) 3.53 0.30 0.05", "O 145 (In3Ga) 3.65 0.21 0.19", "O 76 (In2Ga) 3.79 -0.18 -0.02", "O 158 (In3Ga) 3.82 0.84 0.09", "In 15 (5 O) 3.93 0.25 0.05", "O 150 (In2Ga2) 3.95 0.63 0.17", "O 98 (In4) 3.97 0.23 0.09"]}, "initial-state_shifts_in_r²SCAN_of_the_cell's_107_O_other_than_a_hydroxyl's": {"mean_change_from_the_perfect_film_of_the_13_within_4_Å_eV": 0.12, "greatest_eV": {"here": 0.89, "at_the_same_sites_in_the_perfect_film": 0.8}, "number_over_+0.8_eV": {"here": 3, "at_the_same_sites_in_the_perfect_film": 1}}, "rough_addition_to_the_shifts_beside_the_defect_if_it_were_alone,_with_no_background_or_free_carriers,_as_a_point_charge_in_the_film's_calculated_static_permittivity_eV": 0.17, "mean_seconds_for_one_hole_on_16_vCPUs,_with_the_last_two_starting_from_r²SCAN's_orbitals": {"the start in PBEsol": 220, "r²SCAN": 342, "LAK": 462, "HSE06": 2024}, "run_times": ["r²SCAN ground state, with core levels and field gradients, in VASP, 2 runs (180 to 181 atoms): 540 to 670 s each on 16 vCPUs (Intel Xeon).", "single points with a core hole in r²SCAN, then LAK, then HSE06, in VASP, 2 runs (181 atoms): 2,235 to 3,864 s each on 16 vCPUs (AMD EPYC).", "LAK ground state, with core levels and field gradients, in VASP (181 atoms): 1,103 s on 16 vCPUs (AMD EPYC).", "HSE06 ground state, with core levels and field gradients, in VASP (181 atoms): 2,959 s on 16 vCPUs (Intel Xeon)."]}